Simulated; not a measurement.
{"formula": "Ca2ScUS6", "space_group": "P2_1/c", "property": "magnetic ground state among collinear orders", "method": {"name": "r²SCAN", "program": "dft", "known_error": "On compounds of Ce, Yb and the actinides in our tests, it told rightly whether a magnet has a net moment or is an antiferromagnet in 29 of 41, and gave moments to 30 of 43 that have no magnetic order. Its competing phases and elements may have used any of our builds. Put on one zero, their energies agreed within 0.13 meV per atom in nine of ten, but about one magnetic run in fifty ended in another state."}, "notes": ["The moments are spins alone, and a site's is that within a sphere whose radius is about 0.4 of its atom's shortest bond.", "A label such as S1 counts that element's sites, in the structure's order.", "The values with spin–orbit coupling rest on a further run, with no atom moved and the spins started along c. All the others leave it out. A small change in an actinide's spin doesn't show that the coupling matters little.", "A partly filled 5f shell has several states in r²SCAN, and a calculation can end in one that is up to 0.1 eV per atom above the lowest, with another gap and another ranking of the magnetic orders.", "The moments on uranium are the spins alone, without the orbital moment, which opposes the spin and is usually as large or larger. The real moments on uranium, and their order, may be quite different, or they may vanish.", "r²SCAN puts the filled 5f levels of uranium too high and the empty ones too low, so the real gap may be much wider than r²SCAN's.", "With spin–orbit coupling a gap in r²SCAN is usually too narrow, so it needn't be nearer the real one than the gap without."], "caution": "Some of these results are doubtful; see the notes after them.", "values": {"magnetic_order": "antiferromagnetic", "kind_of_order_is_decided_in_this_method": true, "net_moment_μB_per_formula_unit": 0.0, "site_moments_μB": {"U": [1.18, -1.18], "S1": [0.04, -0.04], "S2": [0.03, -0.03], "S3": [0.04, -0.04]}, "with_spin_orbit": {"sizes_of_spin_moments_μB": {"U": 1.07}}, "without_it_on_the_same_k_points": {"sizes_of_spin_moments_μB": {"U": 1.18}}, "list_of_orders": [{"order": "the ground state's order (spins opposed in all of the U–U pairs at 6.62 Å, none at 6.86 Å and none at 7.15 Å)", "energy_meV_per_magnetic_atom": -1.5}, {"order": "spins opposed in all of the U–U pairs at 6.62 Å, all at 6.86 Å and none at 7.15 Å", "energy_meV_per_magnetic_atom": -1.2}, {"order": "spins opposed in none of the U–U pairs at 6.62 Å, half at 6.86 Å and all at 7.15 Å", "energy_meV_per_magnetic_atom": -1.2}, {"order": "spins opposed in all of the U–U pairs at 6.62 Å, half at 6.86 Å and none at 7.15 Å", "energy_meV_per_magnetic_atom": -0.9}, {"order": "parallel spins", "energy_meV_per_magnetic_atom": 0}]}, "structure": {"cell": {"a": 6.622, "b": 7.151, "c": 11.704, "beta": 123.64}, "sites": [["Ca", "4e", 0.2141, 0.0893, 0.7463], ["Sc", "2a", 0, 0, 0], ["U", "2d", 0.5, 0, 0.5], ["S", "4e", 0.1182, 0.1923, 0.4352], ["S", "4e", 0.2475, 0.6896, 0.4332], ["S", "4e", 0.3753, 0.0414, 0.2473]], "relaxed_in": "r²SCAN", "starting_structure": "a calculated one from the Alexandria database"}, "ground_state": {"method": "r²SCAN", "program": "dft", "energy_above_hull_meV_per_atom": 26}, "notes_on_the_results": {"notes": ["By their coarse meshes of k-points, the list's energies can be several meV off.", "Spins are opposed in all of the U–U pairs at 6.62 Å and in none at 6.86 Å. The spins form alternating (100) layers, 5.5 Å apart. With its spins parallel, the net moment is 1.00 μB per formula unit, which counts the spin outside the spheres too.", "This is the lowest state found from nine collinear starts. The list's distances and energies, per U, are from rougher runs with fewer k-points, on the structure relaxed from parallel spins. With the full k-points, and relaxed only where that promised a gain, this state lies 1.5 meV per U below parallel spins. Relaxing this order promised next to no gain, so its structure is the one to which the parallel start relaxed. The list leaves out further states, from −0.8 up.", "The ground state's band edges weren't searched for again with spin–orbit coupling, so its gap with that may be too wide."]}}